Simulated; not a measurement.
{"formula": "Na3Fe(BO3)(PO4)", "space_group": "P2_1/m", "property": "orbital make-up of the electronic states", "method": {"name": "r²SCAN+U (U = 2.5 eV on Fe), with Löwdin's projections of the states", "program": "our DFT code", "known_error": "In our tests on eleven compounds of Cr to Ni, VASP's U, which acts on other orbitals than our DFT code's, gave the d states 1 to 9 points more of the valence edge, in one made the lowest empty state another band's, and moved the d states' centre up by up to 0.4 eV and the anion's p down by up to 0.6 in the five where those were compared, while another choice of orbitals often changes a share by 10 to 60% of itself."}, "notes": ["Our DFT code projects the states on free atoms' orbitals, made orthogonal by Löwdin's method, and our own script averages over energy, so counts and shares are approximate.", "A shell's centre is the mean energy of the middle 80% of its filled states, over all its element's atoms, and its marks are the means around their 10% and 90% points. Its count includes its share of the bonds, so a formally empty shell has one too.", "What a shell has below the lowest energy that is counted, as in the 2s bands of N, O and F, is left out, so its count can be short.", "Energies are from the valence-band top, and states are counted down to −12 eV. A shell may have gaps between its marks, so its centre is a mean and needn't be a level. Weight in a distant band can pull a mark far out, and the centre too.", "The U lowers the filled states of the shell that it acts on and raises the empty ones, so these figures depend on its size.", "The shares of the highest filled and the lowest empty state are means over any states that are degenerate with them. Those within 0.3 eV can differ, since a flatter band nearby can outweigh that state.", "The rest of the states lies in shells that aren't named, such as most elements' outer s, or in no orbital, as between the atoms. Most metals' empty p shells aren't projected on, so their neighbours' counts and shares take in part of that weight.", "The remaining notes are on the crystal's structure and ground state.", "In our tests on oxides, the gap in r²SCAN with a U missed measured ones by 0.5 eV on average, and was about as often too wide as too narrow.", "r²SCAN+U can choose the wrong magnetic order, or give one to a crystal that really has none."], "values": {"filled_shells": {"Fe 3d": {"electrons_per_atom": 5.6, "centre_eV": -6.14, "lower_mark_eV": -7.8, "upper_mark_eV": -2.3}, "B 2p": {"electrons_per_atom": 1.1, "centre_eV": -3.93, "lower_mark_eV": -5.4, "upper_mark_eV": -2.9}, "P 3p": {"electrons_per_atom": 1.1, "centre_eV": -5.95, "lower_mark_eV": -7.4, "upper_mark_eV": -3.6}, "O 2p": {"electrons_per_atom": 5.1, "centre_eV": -3.18, "lower_mark_eV": -6.6, "upper_mark_eV": -1.0}}, "shares_within_0.3_eV_of_the_valence_band_top_percent": {"O 2p": 89, "Fe 3d": 8, "the rest": 2}, "shares_within_0.3_eV_of_the_conduction_band_bottom_percent": {"Fe 3d": 91, "O 2p": 7, "the rest": 1}, "shares_of_the_highest_filled_state_percent": {"O 2p": 90, "Fe 3d": 8, "the rest": 2}, "shares_of_the_lowest_empty_state_percent": {"Fe 3d": 92, "O 2p": 6, "P 3p": 1, "the rest": 1}}, "structure": {"cell": {"a": 5.2, "b": 6.588, "c": 8.838, "beta": 91.1}, "sites": [["Na", "2e", 0.2417, 0.25, 0.0736], ["Na", "4f", 0.2481, 0.5017, 0.7475], ["Fe", "2e", 0.7754, 0.25, 0.6622], ["B", "2e", 0.7308, 0.25, 0.9348], ["P", "2e", 0.2835, 0.25, 0.4228], ["O", "2e", 0.1318, 0.25, 0.5698], ["O", "2e", 0.5273, 0.25, 0.8282], ["O", "2e", 0.5756, 0.25, 0.4628], ["O", "2e", 0.6987, 0.25, 0.0844], ["O", "2e", 0.9679, 0.25, 0.8641], ["O", "4f", 0.217, 0.0634, 0.3248]], "relaxed_in": "r²SCAN+U (U = 2.5 eV on Fe)", "starting_structure": "a calculated one from the Materials Project"}, "ground_state": {"method": "r²SCAN+U", "program": "our DFT code", "energy_above_hull_meV_per_atom": 26, "magnetic_order": "antiferromagnetic"}, "run_times": {"this_property": ["Our DFT code, r²SCAN+U single point with density of states (52 atoms, 45 k-points, 385-point k-mesh for the density of states, spin-polarised): 3.9 min on 16 vCPUs (AMD EPYC)."]}}